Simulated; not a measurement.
{"formula": "La3RuI3", "space_group": "P2_1/m", "property": "plasma frequency and Fermi velocity", "method": {"name": "r²SCAN+rVV10", "program": "The DFT code and BoltzTraP2 26.3.1", "known_error": "In our tests on 28 metals, its plasma frequencies missed the measured ones by 13% in the median and were mostly too high, most of all in the magnets Fe and FeSn, at 1.7 and 2.6 times the measured."}, "notes": ["The sums over the Fermi surface are at 300 K, without spin–orbit coupling. The plasma frequency is Drude's, unscreened. All electrons are taken to have one mean free path λ, which isn't calculated. Correlations that make electrons heavier are left out."], "caution": "Some of these results are doubtful; see the notes after them.", "values": {"plasma_frequency_eV": 0.78, "rms_fermi_velocity_1e5_m_per_s": 2.59, "resistivity_times_mean_free_path_1e-16_ohm_m2": 238, "lowest_plasma_frequency_eV": 0.25, "highest_plasma_frequency_eV": 1.3, "resistivity_times_mean_free_path_along_best_axis_1e-16_ohm_m2": 89.8, "resistivity_times_mean_free_path_along_worst_axis_1e-16_ohm_m2": null}, "structure": {"cell": {"a": 9.445, "b": 4.363, "c": 12.378, "beta": 93.4}, "sites": [["La", "2e", 0.0977, 0.25, 0.396], ["La", "2e", 0.1185, 0.25, 0.8334], ["La", "2e", 0.6792, 0.25, 0.3762], ["Ru", "2e", 0.1164, 0.25, 0.6336], ["I", "2e", 0.1376, 0.25, 0.12], ["I", "2e", 0.6091, 0.25, 0.6385], ["I", "2e", 0.6257, 0.25, 0.114]], "relaxed_in": "r²SCAN+rVV10", "starting_structure": "a measured one from the Crystallography Open Database"}, "ground_state": {"method": "r²SCAN+rVV10", "program": "dft", "energy_above_hull_meV_per_atom": 0, "magnetic_order": "none"}, "notes_on_the_results": {"notes": ["The plasma frequency is 1.30 eV along b, 0.27 at 10° from [10−1] and 0.25 at 25° from [101], with a root mean square of 0.78. On their own k-mesh, these sums have 0.13 states per eV and atom at the Fermi level.", "The resistivity times λ is 89.8 × 10⁻¹⁶ Ω m² along b, 1300 at 11° from c and 1500 at 11° from the normal to the bc plane, with a harmonic mean of 238. A product of over 999 isn't given as a value, since it is only rough, and the k-mesh's noise can make it far too low.", "A check of the slopes at some points suggests that the interpolation makes the plasma frequency about 3% too low.", "Its free electrons move almost only along one direction. Such a metal often opens a gap by a Peierls distortion, which needs a larger cell or less symmetry than the relaxation allows.", "In this method it has few carriers, whose number rests on a slight overlap of the bands, so these figures are only rough.", "The remaining notes are on the crystal's structure and ground state.", "Learned potentials relaxed some other structures of this formula and put them higher, and DFT didn't calculate them, so one may still be lower.", "The ground state's bands, in r²SCAN+rVV10, touch or overlap only slightly, and that functional can close a real gap."]}, "run_times": {"this_property": ["r²SCAN+rVV10 single point with band energies, 27 runs (14 atoms, 48 k-points): from 16 s (bands at 46 k-points) to 3.9 min (bands at 1,255 k-points) on 16 vCPUs (AMD EPYC), summing to 54 min.", "BoltzTraP2, band interpolation and Boltzmann transport, 5 runs (14 atoms, 5 bands): from 3 s (46 irreducible k-points) to 28 s (2,248 irreducible k-points) on 4 vCPUs (AMD EPYC), summing to 43 s.", "BoltzTraP2, band interpolation and Boltzmann transport, 2 runs (14 atoms, 5 bands): 94 s (6,272 irreducible k-points) and 10 min (13,312 irreducible k-points) on 32 vCPUs (Intel Xeon).", "Together these used 21 vCPU-hours."]}}